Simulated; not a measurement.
{"material": "amorphous Hf₀.₆Ga₀.₄O₁.₈ on GaN", "family": "amorphous insulators on GaN and silicon carbide", "design": {"channel": "GaN", "host": "Hf", "guest": "Ga", "share": 0.4, "nitrogen": 0}, "what": "one cell of amorphous Hf₀.₆Ga₀.₄O₁.₈", "formula": "Ga16Hf24O72", "method": "Quenched from the melt with the learned potential PET-MAD, which also gave the vibrations, and relaxed with its cell in r²SCAN (our DFT code). The gap with vibrations is from one snapshot, so its difference from the gap at rest is noisy. A gap is at Γ. It passes over one filled level for every 20 anions, and up to as many empty ones that are spread over fewer than ten atoms. The optical permittivity is from r²SCAN in VASP.", "check_against_measurements": {"summary": "Barriers for holes were compared with 18 photoemission values from three groups, mostly of simple oxides on GaN. A change of insulator within one group's values was 0.63 eV off, against 1.03 eV for predicting no change, but among the metal oxides alone it was hardly better than predicting no change. Barriers for electrons failed the same check (1.6 eV off, no better than no change), and oxynitrides, the interface's own dipole and the other properties are unchecked.", "properties": {"barrier for holes": {"bar": "missed, with an error in a change of 0.63 eV, where 0.5 was allowed and predicting no change gives 1.03", "least_change_taken_as_resolved": "0.65 eV"}}, "failed": {"barrier for electrons": "an error in a change of 1.63 eV, against a bar of 0.50 and 1.60 for predicting no change"}}, "caveats": ["The hybrid's gaps of these glasses can miss those of real films by about 2 eV either way. Silica's is 9.9 eV against a measured 8.9 (Afanas'ev and Stesmans, 2000), and MgO's barriers on GaN are 2.3 eV for holes and 0.1 for electrons, against a measured 1.2 and 2.8 (Supardan and colleagues, 2019)."], "caution": "Some of these results are doubtful; see the notes after them.", "quench_ps": 14.4, "partly_crystallised": false, "density_g_cm3": 7.236, "optical_permittivity_zz": 3.731, "gap_ev": {"r2scan": 4.027, "hse06": 5.131, "dielectric_dependent_pbe0": 6.051, "dielectric_dependent_pbe0_with_vibrations": 5.656}, "cations": {"Ga": {"anions_around": 4.375, "median_bond_angstrom": 1.873}, "Hf": {"anions_around": 6.083, "median_bond_angstrom": 2.104}}, "largest_force_left_ev_angstrom": 0.043, "structure_from_learned_potential": {"lattice_angstrom": [[11.454, 0.0, 0.0], [0.0, 11.454, 0.0], [0.0, 0.0, 11.454]], "sites_fractional": [["O", 0.7062, 0.088, 0.6202], ["Ga", 0.2281, 0.7782, 0.473], ["Ga", 0.7403, 0.5061, 0.9207], ["Ga", 0.9953, 0.5267, 0.8357], ["Hf", 0.8528, 0.9848, 0.9517], ["O", 0.5815, 0.4746, 0.9347], ["O", 0.895, 0.0052, 0.5702], ["O", 0.1069, 0.8656, 0.4077], ["Hf", 0.5174, 0.5632, 0.7821], ["O", 0.8007, 0.4311, 0.2694], ["O", 0.9394, 0.8399, 0.7012], ["Hf", 0.4799, 0.9449, 0.41], ["Ga", 0.3055, 0.1515, 0.0477], ["O", 0.3109, 0.2087, 0.6027], ["O", 0.4494, 0.2258, 0.1003], ["O", 0.7538, 0.3191, 0.5923], ["O", 0.1231, 0.0763, 0.484], ["O", 0.0911, 0.4933, 0.2405], ["O", 0.5245, 0.223, 0.7378], ["Ga", 0.2372, 0.6267, 0.6917], ["Hf", 0.96, 0.7103, 0.582], ["Hf", 0.0362, 0.2319, 0.7916], ["Ga", 0.9065, 0.7274, 0.0021], ["Ga", 0.8434, 0.1644, 0.5669], ["O", 0.5274, 0.11, 0.4755], ["O", 0.3841, 0.6883, 0.7245], ["Hf", 0.7558, 0.9118, 0.6425], ["O", 0.115, 0.8753, 0.1876], ["O", 0.7362, 0.8978, 0.8131], ["Ga", 0.3636, 0.6315, 0.2867], ["O", 0.5598, 0.592, 0.5986], ["Hf", 0.6014, 0.2263, 0.5912], ["O", 0.0574, 0.4935, 0.9942], ["O", 0.1517, 0.5653, 0.8112], ["O", 0.9588, 0.2947, 0.1992], ["O", 0.1443, 0.7342, 0.6086], ["Hf", 0.6274, 0.7048, 0.4739], ["O", 0.6081, 0.8327, 0.3491], ["Hf", 0.1451, 0.5161, 0.3963], ["O", 0.709, 0.634, 0.3364], ["Hf", 0.4275, 0.4957, 0.5142], ["O", 0.2261, 0.2925, 0.079], ["Hf", 0.043, 0.2134, 0.4216], ["Hf", 0.2219, 0.4491, 0.9566], ["O", 0.9971, 0.8562, 0.9586], ["O", 0.866, 0.2022, 0.4058], ["O", 0.4222, 0.4357, 0.6935], ["O", 0.9252, 0.0589, 0.0848], ["Hf", 0.345, 0.9779, 0.8649], ["Hf", 0.9492, 0.4669, 0.1382], ["O", 0.5756, 0.8459, 0.1144], ["O", 0.3744, 0.5252, 0.8976], ["O", 0.38, 0.8146, 0.5106], ["O", 0.5483, 0.6972, 0.9113], ["O", 0.0945, 0.129, 0.2693], ["Hf", 0.3614, 0.2793, 0.7512], ["O", 0.8595, 0.832, 0.2769], ["O", 0.4914, 0.3339, 0.4867], ["O", 0.9425, 0.6563, 0.1437], ["O", 0.8719, 0.6199, 0.8899], ["O", 0.3191, 0.4942, 0.101], ["O", 0.5089, 0.0151, 0.246], ["O", 0.1063, 0.363, 0.4584], ["O", 0.2929, 0.0353, 0.1633], ["O", 0.6893, 0.0358, 0.9963], ["O", 0.4913, 0.9008, 0.8038], ["O", 0.7868, 0.756, 0.5488], ["Ga", 0.3888, 0.1987, 0.4499], ["Hf", 0.6063, 0.8675, 0.9381], ["Hf", 0.3659, 0.3554, 0.2026], ["O", 0.9343, 0.3844, 0.782], ["O", 0.2789, 0.8635, 0.985], ["O", 0.2623, 0.542, 0.5533], ["O", 0.4036, 0.7015, 0.1496], ["O", 0.6903, 0.1979, 0.2079], ["O", 0.1562, 0.0682, 0.9911], ["Ga", 0.4349, 0.8329, 0.6634], ["Hf", 0.1985, 0.9964, 0.3188], ["Hf", 0.4826, 0.5719, 0.0458], ["Hf", 0.0116, 0.7629, 0.2811], ["O", 0.3157, 0.9516, 0.6895], ["O", 0.3149, 0.2415, 0.3205], ["O", 0.6566, 0.6212, 0.1164], ["O", 0.4667, 0.9927, 0.0014], ["O", 0.9291, 0.5625, 0.6555], ["O", 0.1986, 0.3265, 0.8204], ["O", 0.3451, 0.8726, 0.3056], ["O", 0.0072, 0.6447, 0.4215], ["O", 0.0065, 0.2609, 0.9557], ["O", 0.5208, 0.4551, 0.1938], ["Ga", 0.6692, 0.509, 0.2339], ["Ga", 0.2352, 0.0606, 0.5989], ["Ga", 0.8218, 0.4379, 0.6767], ["Hf", 0.3996, 0.8863, 0.1398], ["O", 0.702, 0.5048, 0.7608], ["O", 0.4811, 0.6226, 0.3972], ["O", 0.3249, 0.0371, 0.4487], ["O", 0.2216, 0.6785, 0.3449], ["O", 0.346, 0.1523, 0.8827], ["O", 0.7777, 0.8222, 0.0311], ["Ga", 0.1296, 0.9133, 0.0332], ["Ga", 0.9976, 0.9897, 0.6957], ["O", 0.5841, 0.8634, 0.577], ["O", 0.8171, 0.4349, 0.033], ["Ga", 0.8122, 0.2705, 0.2682], ["Hf", 0.5805, 0.1081, 0.1203], ["Hf", 0.7081, 0.7706, 0.2079], ["Hf", 0.047, 0.1768, 0.0964], ["O", 0.9837, 0.2243, 0.6136], ["O", 0.3254, 0.4749, 0.3428], ["O", 0.1309, 0.0733, 0.7286], ["O", 0.9226, 0.0786, 0.8164]]}, "structure_after_r2scan": {"lattice_angstrom": [[11.4, -0.356, -0.06], [-0.356, 11.529, 0.049], [-0.06, 0.049, 11.45]], "sites_fractional": [["O", 0.7058, 0.0917, 0.6294], ["Ga", 0.2318, 0.781, 0.4759], ["Ga", 0.7363, 0.4973, 0.9186], ["Ga", 0.9938, 0.5307, 0.8378], ["Hf", 0.8544, 0.991, 0.9506], ["O", 0.5759, 0.4775, 0.9367], ["O", 0.892, 0.0144, 0.5652], ["O", 0.11, 0.8564, 0.4069], ["Hf", 0.5163, 0.5642, 0.7826], ["O", 0.8021, 0.4365, 0.2691], ["O", 0.9486, 0.851, 0.6963], ["Hf", 0.4861, 0.9471, 0.4047], ["Ga", 0.2991, 0.148, 0.0481], ["O", 0.3204, 0.2046, 0.6008], ["O", 0.4474, 0.2254, 0.0993], ["O", 0.7591, 0.3218, 0.5866], ["O", 0.1248, 0.0681, 0.4855], ["O", 0.0692, 0.5449, 0.2476], ["O", 0.5281, 0.2294, 0.7432], ["Ga", 0.2378, 0.624, 0.6904], ["Hf", 0.9616, 0.7171, 0.5851], ["Hf", 0.0382, 0.2374, 0.7898], ["Ga", 0.8946, 0.7335, 0.9956], ["Ga", 0.8406, 0.1708, 0.5659], ["O", 0.5335, 0.1125, 0.4736], ["O", 0.3886, 0.6866, 0.7203], ["Hf", 0.7589, 0.9139, 0.6447], ["O", 0.1185, 0.8598, 0.1871], ["O", 0.7399, 0.8962, 0.8146], ["Ga", 0.3605, 0.6275, 0.2886], ["O", 0.5586, 0.5903, 0.6005], ["Hf", 0.6038, 0.2264, 0.5961], ["O", 0.0588, 0.4946, 0.9959], ["O", 0.1534, 0.5621, 0.8121], ["O", 0.965, 0.3046, 0.2006], ["O", 0.1503, 0.733, 0.6127], ["Hf", 0.6267, 0.7073, 0.4765], ["O", 0.613, 0.8361, 0.3512], ["Hf", 0.1389, 0.5165, 0.4038], ["O", 0.7032, 0.6347, 0.3411], ["Hf", 0.4226, 0.4906, 0.5168], ["O", 0.224, 0.2871, 0.0822], ["Hf", 0.0408, 0.1972, 0.4187], ["Hf", 0.2202, 0.448, 0.9538], ["O", 0.9905, 0.8643, 0.9572], ["O", 0.8622, 0.1984, 0.4023], ["O", 0.4166, 0.4341, 0.6963], ["O", 0.9155, 0.0653, 0.0898], ["Hf", 0.3483, 0.9746, 0.8632], ["Hf", 0.9447, 0.473, 0.1324], ["O", 0.5736, 0.8433, 0.1149], ["O", 0.3729, 0.5296, 0.8974], ["O", 0.3866, 0.8182, 0.5098], ["O", 0.549, 0.6983, 0.9111], ["O", 0.0904, 0.1183, 0.2684], ["Hf", 0.3634, 0.2733, 0.7527], ["O", 0.8714, 0.8116, 0.2795], ["O", 0.4947, 0.3363, 0.4909], ["O", 0.9268, 0.6547, 0.1303], ["O", 0.869, 0.6169, 0.8898], ["O", 0.3186, 0.4893, 0.0998], ["O", 0.5148, 0.0154, 0.2395], ["O", 0.1066, 0.3521, 0.4283], ["O", 0.2935, 0.0285, 0.1615], ["O", 0.691, 0.0387, 0.9917], ["O", 0.4931, 0.9032, 0.8033], ["O", 0.7875, 0.7575, 0.5547], ["Ga", 0.3956, 0.1953, 0.4479], ["Hf", 0.6064, 0.8703, 0.9403], ["Hf", 0.365, 0.3517, 0.2019], ["O", 0.9357, 0.3844, 0.7807], ["O", 0.2712, 0.865, 0.9816], ["O", 0.2553, 0.5327, 0.5564], ["O", 0.398, 0.6987, 0.1505], ["O", 0.6926, 0.2058, 0.1997], ["O", 0.1452, 0.0704, 0.0025], ["Ga", 0.4383, 0.8355, 0.663], ["Hf", 0.1982, 0.9911, 0.3163], ["Hf", 0.4829, 0.576, 0.0471], ["Hf", 0.0186, 0.7333, 0.2766], ["O", 0.3153, 0.9479, 0.6886], ["O", 0.3181, 0.2344, 0.32], ["O", 0.657, 0.6242, 0.1198], ["O", 0.4688, 0.9897, 0.0], ["O", 0.9302, 0.5709, 0.6662], ["O", 0.2053, 0.3245, 0.8208], ["O", 0.3477, 0.8719, 0.3049], ["O", 0.0069, 0.6382, 0.4366], ["O", 0.0103, 0.2632, 0.9539], ["O", 0.5193, 0.4553, 0.1967], ["Ga", 0.6705, 0.511, 0.2369], ["Ga", 0.2398, 0.0559, 0.5979], ["Ga", 0.8225, 0.4399, 0.6785], ["Hf", 0.3986, 0.883, 0.1392], ["O", 0.6981, 0.4931, 0.7593], ["O", 0.4759, 0.6213, 0.4021], ["O", 0.3281, 0.0327, 0.4464], ["O", 0.2265, 0.6757, 0.3551], ["O", 0.3442, 0.1463, 0.8847], ["O", 0.7744, 0.828, 0.0323], ["Ga", 0.1269, 0.9134, 0.0366], ["Ga", 0.0012, 0.0033, 0.6878], ["O", 0.5907, 0.8638, 0.5802], ["O", 0.8103, 0.4262, 0.0308], ["Ga", 0.815, 0.2775, 0.2695], ["Hf", 0.5805, 0.1139, 0.1112], ["Hf", 0.7105, 0.7734, 0.2114], ["Hf", 0.044, 0.183, 0.0997], ["O", 0.9886, 0.2267, 0.6101], ["O", 0.3142, 0.4708, 0.34], ["O", 0.1389, 0.0837, 0.7277], ["O", 0.9253, 0.083, 0.811]]}, "notes_on_the_results": {"known_limit": "Against 12 measured cases on GaN and SiC, ten of this method's conduction edges were within about 0.8 eV, as often high as low. MgO's was about 3 eV too low, and that of an oxide of Al and Ti 1.5 eV too high. So a change in the barrier for electrons between insulators was no better than predicting none. "}, "run_times": ["r²SCAN and HSE06 on the channel's crystal in our DFT code (4 atoms): 11 s on 16 vCPUs (Intel Xeon).", "melt, quench and vibrations of the glass with PET-MAD, 6 runs (112 atoms): 1,640 to 2,486 s each on 4 vCPUs (AMD EPYC).", "r²SCAN relaxation of the glass in our DFT code, 6 runs (112 atoms): 163 to 326 s each on 16 vCPUs (AMD EPYC, Intel Xeon).", "levels of the glass in our DFT code, once with HSE06 and twice with dielectric-dependent PBE0, 6 runs (112 atoms): 487 to 642 s each on 16 vCPUs (AMD EPYC).", "melt and quench of the insulator on the channel with PET-MAD, 10 runs (289 atoms): 769 to 1,496 s each on 16 vCPUs (AMD EPYC, Intel Xeon).", "r²SCAN relaxation of the stack in our DFT code, 10 runs (379 atoms): 390 to 1,091 s each on 16 vCPUs (AMD EPYC)."]}